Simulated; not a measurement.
{"material": "amorphous Zr₅₈Hf₂₃Sr₁₉ oxide", "family": "amorphous high-κ oxides", "design": {"base": "Zr", "second": "Sr", "second_percent": 19, "third": "Hf", "third_percent": 23, "fourth": null, "fourth_percent": 0, "nitrogen": 0}, "nominal_atomic_percent": {"Hf": 8.19, "O": 64.41, "Sr": 6.76, "Zr": 20.64}, "method": "One cell of this glass, which learned potentials quenched from the melt and DFT then relaxed. One cell's values scatter about the glass's. Springs kept the hot anions from pairing. So fast a quench leaves more disorder than a real glass has, and the composition may really crystallise or unmix. VASP then calculated the cells in r²SCAN+rVV10 at one k-point, without spin. A cell counts as relaxed if no force is over 0.15 eV/Å. A learned potential proposes how the ions follow a strain or a field, and directions in which it slides are pinned. That can leave one cell's modulus a fifth too high. The moduli are Voigt's averages, an upper bound. Neighbours are counted within 1.32 times the cation's usual distance to its three nearest anions, and their means are over the cations. The mean bond length averages each kind of bond's median. The formation energy is from the elements' crystals and molecules, whose runs had their own cutoff and k-meshes, with no correction. The electrons' responses are plain r²SCAN's. The spectrum is of independent electrons on a finer mesh, with the empty bands raised by HSE06's shift. Tauc's line is fitted where α is 30,000 to 200,000 per cm, and no gap is given where it ends well below the cells' lowest transitions. The index is at 633 nm, from ε∞ in a finite field, with that spectrum's dispersion.", "check_against_measurements": {"summary": "Against measurements on dense films and bulk glasses of oxides and oxynitrides, this method's mean error, and its root-mean-square error in a change, were: density 1% low and 5% (45 cases); Young's modulus 18% low and 21% (29 cases); index 1% high and 3% (34 cases); dielectric constant κ 3% low and 37% (76 cases); Tauc gap 13% low and 23% (31 cases, and 1 with no value). Over amorphous materials of all sorts, they were 1% high and 2% for 50 bond lengths, and 1% high and 13% for 53 coordination numbers. No formation energy or thermal conductivity was compared.", "properties": {"density": {"bar": "met", "least_change_taken_as_resolved": "12%"}, "Young's modulus": {"bar": "missed, with an error in a change of 21% (23% among films), against a bar of 11% and 64% for predicting no change", "least_change_taken_as_resolved": "26%"}, "refractive index": {"bar": "missed, with an error in a change of 4.1% among films, against a bar of 3.5% and 19% for predicting no change", "least_change_taken_as_resolved": "7%"}, "dielectric constant κ": {"bar": "missed, with an error in a change of 37% (45% among films), against a bar of 15% and 90% for predicting no change", "least_change_taken_as_resolved": "57%"}, "Tauc gap": {"bar": "missed, with an error in a change of 23%, against a bar of 9% and 39% for predicting no change", "least_change_taken_as_resolved": "26%"}, "mean bond length": {"bar": "missed, with an error in a change of 2.7% among films, against a bar of 2% and 22% for predicting no change", "least_change_taken_as_resolved": "4%"}, "mean coordination number": {"bar": "missed, with an error in a change of 13% (15% among films), against a bar of 10% and 69% for predicting no change", "least_change_taken_as_resolved": "17%"}}}, "known_limit": "In the comparison with measurements, five of nine films with much La or Zr had a calculated κ of 1.6 to 1.8 times the measured one, though two of LaLuO₃ had a third too little. So a rise in κ that comes from adding either may not be real.", "atoms_in_the_cell": {"Hf": 8, "O": 65, "Sr": 7, "Zr": 21}, "density_g_per_cm3": 6.149, "mean_coordination": 6.528, "mean_bond_length_angstrom": 2.237, "formation_energy_ev_per_atom": -3.633, "static_dielectric_constant": 24.737, "refractive_index": 2.075, "tauc_gap_ev": 5.157, "electronic_dielectric_constant": 4.166, "hse06_gap_between_levels_at_gamma_ev": 5.091, "failures": ["It gave no elastic constants. They came out unstable, which this method's noise can cause."], "structure_from_the_learned_potential": {"cubic_cell_side_angstrom": 11.071, "positions_angstrom": {"Hf": [[5.762, 7.703, 0.81], [2.936, 7.473, 10.086], [2.331, 3.356, 8.714], [3.426, 8.446, 7.193], [6.45, 6.968, 8.547], [0.622, 1.879, 5.214], [3.379, 0.637, 3.669], [3.577, 0.508, 7.039]], "O": [[7.054, 6.127, 6.861], [10.337, 5.312, 10.919], [10.277, 5.291, 7.276], [6.478, 0.973, 0.973], [4.801, 2.277, 4.168], [4.515, 7.572, 2.582], [1.848, 7.339, 3.247], [5.249, 1.713, 6.933], [6.742, 9.078, 1.894], [6.476, 1.417, 9.183], [10.635, 3.484, 5.294], [1.916, 7.476, 6.228], [10.37, 5.601, 2.882], [6.247, 3.546, 0.356], [7.251, 8.655, 7.616], [6.229, 5.012, 9.396], [4.389, 7.181, 8.46], [10.157, 1.305, 10.106], [8.595, 5.653, 4.646], [4.448, 5.521, 4.544], [0.387, 2.662, 1.414], [4.047, 8.851, 0.242], [1.616, 1.639, 3.327], [2.711, 3.224, 10.826], [3.871, 1.681, 1.92], [8.772, 3.161, 0.594], [4.355, 3.498, 8.856], [7.701, 0.231, 6.569], [8.403, 6.383, 9.356], [8.235, 10.611, 9.493], [10.497, 7.633, 4.715], [2.462, 1.339, 8.509], [6.994, 10.392, 4.378], [5.557, 4.145, 6.312], [6.456, 8.317, 10.132], [6.991, 7.488, 4.094], [1.857, 10.072, 3.678], [4.259, 4.22, 1.86], [1.638, 7.75, 0.559], [4.364, 6.282, 0.06], [2.361, 4.04, 6.816], [10.775, 1.516, 6.98], [7.278, 6.305, 0.942], [9.95, 7.815, 1.59], [4.68, 10.175, 8.027], [0.277, 3.602, 8.928], [10.154, 0.994, 4.232], [7.302, 1.611, 3.422], [10.64, 7.9, 8.886], [4.664, 10.965, 5.194], [2.061, 10.587, 0.977], [9.195, 9.62, 3.459], [8.931, 0.014, 0.983], [10.55, 9.737, 6.187], [6.701, 4.186, 3.363], [7.865, 2.889, 6.472], [4.339, 10.161, 2.751], [2.406, 4.149, 3.889], [2.336, 8.9, 8.9], [1.906, 5.795, 9.373], [2.676, 1.68, 5.58], [1.895, 5.129, 1.569], [8.412, 3.345, 9.038], [2.259, 10.101, 6.474], [4.642, 8.232, 5.618]], "Sr": [[0.032, 0.159, 2.021], [8.862, 8.546, 10.621], [4.067, 0.271, 10.879], [0.383, 10.53, 8.471], [9.083, 3.556, 3.34], [9.127, 7.39, 6.779], [0.689, 5.542, 5.147]], "Zr": [[9.694, 3.264, 7.284], [2.298, 3.118, 1.942], [3.8, 3.713, 5.443], [6.613, 5.555, 4.983], [8.055, 1.309, 10.543], [1.062, 8.832, 5.074], [10.972, 6.001, 9.031], [9.135, 10.64, 5.152], [10.612, 3.064, 10.784], [6.387, 3.234, 8.019], [5.505, 8.932, 4.05], [9.056, 7.277, 3.367], [0.295, 6.368, 1.385], [4.553, 4.344, 10.747], [7.522, 10.844, 2.294], [7.895, 4.924, 10.704], [5.817, 2.775, 2.266], [6.323, 1.184, 5.234], [6.775, 10.484, 8.169], [2.721, 9.011, 1.901], [3.37, 5.888, 2.9]]}}, "structure_relaxed_by_dft": {"cubic_cell_side_angstrom": 11.051, "positions_angstrom": {"Hf": [[5.758, 7.689, 0.837], [2.936, 7.474, 10.089], [2.316, 3.332, 8.695], [3.412, 8.406, 7.196], [6.441, 6.967, 8.54], [0.637, 1.891, 5.198], [3.39, 0.638, 3.666], [3.591, 0.483, 7.011]], "O": [[7.024, 6.085, 6.865], [10.298, 5.297, 10.892], [10.251, 5.284, 7.248], [6.466, 0.966, 0.974], [4.798, 2.27, 4.16], [4.515, 7.572, 2.602], [1.849, 7.338, 3.254], [5.254, 1.686, 6.943], [6.743, 9.047, 1.928], [6.458, 1.427, 9.169], [10.61, 3.482, 5.289], [1.906, 7.435, 6.235], [10.348, 5.593, 2.87], [6.231, 3.53, 0.339], [7.242, 8.642, 7.606], [6.191, 5.03, 9.401], [4.372, 7.158, 8.482], [10.131, 1.316, 10.059], [8.575, 5.643, 4.637], [4.421, 5.513, 4.529], [0.369, 2.632, 1.418], [4.056, 8.838, 0.249], [1.622, 1.626, 3.321], [2.687, 3.206, 10.797], [3.87, 1.67, 1.91], [8.756, 3.149, 0.591], [4.339, 3.513, 8.818], [7.718, 0.233, 6.562], [8.377, 6.382, 9.337], [8.203, 10.591, 9.477], [10.467, 7.628, 4.69], [2.476, 1.326, 8.488], [6.995, 10.407, 4.38], [5.55, 4.101, 6.266], [6.45, 8.29, 10.137], [6.994, 7.501, 4.127], [1.867, 10.061, 3.671], [4.248, 4.201, 1.845], [1.646, 7.739, 0.584], [4.333, 6.271, 0.131], [2.331, 4.011, 6.793], [10.764, 1.508, 6.954], [7.279, 6.291, 0.967], [9.934, 7.818, 1.572], [4.664, 10.135, 8.029], [0.268, 3.6, 8.894], [10.157, 1.003, 4.216], [7.307, 1.633, 3.4], [10.625, 7.888, 8.861], [4.673, 10.948, 5.193], [2.053, 10.565, 0.967], [9.176, 9.615, 3.447], [8.92, 11.049, 0.967], [10.546, 9.71, 6.176], [6.675, 4.191, 3.342], [7.839, 2.853, 6.43], [4.351, 10.15, 2.749], [2.388, 4.132, 3.864], [2.324, 8.896, 8.9], [1.9, 5.784, 9.388], [2.686, 1.668, 5.567], [1.879, 5.114, 1.56], [8.377, 3.375, 9.003], [2.274, 10.062, 6.442], [4.659, 8.215, 5.648]], "Sr": [[0.03, 0.143, 2.023], [8.857, 8.549, 10.589], [4.036, 0.271, 10.818], [0.388, 10.501, 8.444], [9.069, 3.544, 3.331], [9.091, 7.367, 6.743], [0.671, 5.535, 5.11]], "Zr": [[9.674, 3.254, 7.258], [2.284, 3.097, 1.928], [3.774, 3.705, 5.416], [6.59, 5.55, 4.969], [8.03, 1.303, 10.531], [1.075, 8.792, 5.053], [10.951, 5.986, 9.0], [9.138, 10.631, 5.15], [10.594, 3.061, 10.766], [6.359, 3.246, 8.004], [5.507, 8.946, 4.074], [9.021, 7.283, 3.339], [0.284, 6.355, 1.369], [4.532, 4.346, 10.723], [7.516, 10.825, 2.298], [7.879, 4.915, 10.688], [5.808, 2.76, 2.252], [6.352, 1.233, 5.237], [6.753, 10.48, 8.139], [2.722, 9.001, 1.919], [3.372, 5.875, 2.863]]}}, "run_times": ["melt and quench on the learned potential PET-MAD-S 1.6 (with VASP's single points, to correct its pressure), 6 runs (99 to 101 atoms): 6,477 to 11,753 s each on 4 vCPUs (AMD EPYC).", "r²SCAN+rVV10 relaxation in VASP, 6 runs (99 to 101 atoms): 323 to 3,566 s each on 16 vCPUs (AMD EPYC, Intel Xeon).", "r²SCAN response to a field in VASP, 4 runs (99 to 101 atoms): 1,169 to 3,032 s each on 16 vCPUs (AMD EPYC, Intel Xeon).", "r²SCAN+rVV10 force constants in VASP, 4 runs (99 to 101 atoms): 620 to 1,246 s each on 16 vCPUs (AMD EPYC, Intel Xeon).", "r²SCAN+rVV10 elastic constants in VASP, 5 runs (99 to 101 atoms): 1,010 to 2,084 s each on 16 vCPUs (AMD EPYC, Intel Xeon).", "HSE06 levels in VASP, 4 runs (99 to 101 atoms): 384 to 724 s each on 16 vCPUs (AMD EPYC).", "r²SCAN optical spectrum in VASP, 4 runs (99 to 101 atoms): 517 to 1,488 s each on 16 vCPUs (AMD EPYC, Intel Xeon).", "r²SCAN+rVV10 elastic constants in VASP, with no result: 1,451 s on 16 vCPUs (Intel Xeon)."]}